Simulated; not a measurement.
{"series": "MoH2Cp2* + H* → MoH2(Cp)* + CpH* (CpH is cyclopentadiene, C5H6) (Cp is cyclopentadienyl, C5H5) on Mo(321)", "what_changes": "the layer that covers the face", "about": "These values are gathered from the members' own records, and the series may have further members that aren't given here. A pair of members is compared in the methods that have both. The methods disagree on it if two put it in opposite orders, each by more than any stated margin, and it's otherwise too close to tell if one is within that margin. Signs are counted likewise. A percentage is null where the mean size is within the margin. Agreement between methods doesn't show that they're right.", "quantities": [{"quantity": "the top above the reactants, in eV", "methods_and_checks": ["Plane-wave PAW DFT. rev-vdW-DF2 made the structures and vibrations, from starts that learned potentials proposed, and r²SCAN+rVV10, optB88-vdW and RPBE are single points on those structures. optB88-vdW is close kin to rev-vdW-DF2, so their agreement shows little. RPBE has no dispersion, so it binds large fragments too weakly, to the slab and to each other. A star marks what is adsorbed. Energies are electronic, with no zero-point energy unless they say so. PET-MAD ran with D3 dispersion. A covered cell keeps its whole layer, and no barrier to getting through that is counted. Against 15 barriers of small molecules on Ru, Rh, Ir and NiAl, derived from measurements (three are those of functionals that match molecular beams, one of them RPBE), the mean absolute error was 0.41 eV (46% of the mean size) in rev-vdW-DF2, 0.50 (55%) in r²SCAN+rVV10, 0.35 (39%) in optB88-vdW and 0.16 (18%) in RPBE. On average rev-vdW-DF2 put the 7 from the gas 0.56 eV (77%) too low, the 5 splittings on the surface 0.29 eV (31%) too low and the 3 recombinations 0.28 eV (22%) too high. In rev-vdW-DF2, 29 differences between them of over 0.2 eV (0.87 on average) were 58% off, and 86% had the right sign. So rev-vdW-DF2 missed our pass mark (0.2 eV and 25%, with differences under 50% off and 85% right in sign). RPBE met it. Trends between faces are barely tested. No measured case had a halogen, a precursor or a large ligand, or was on Mo or a silicide. That check is of clean faces. Among spectators only two values were checked, water's binding among O on Ru and CO's barrier to burning among O on Rh (with 0.44 of a layer, against the measured 0.5), and the mean absolute error was 0.18 eV (20% of the mean size) in rev-vdW-DF2, 0.33 (37%) in r²SCAN+rVV10, 0.18 (21%) in optB88-vdW and 0.27 (30%) in RPBE. These are too few for a pass."], "members": [{"member": "none", "note": "On the lowest proposed path DFT couldn't converge this step's saddle, so the barrier is only an estimate, which may be too high or too low.", "r²SCAN+rVV10": 1.79, "optB88-vdW": 1.72, "RPBE": 1.9}, {"member": "H*, 18 in the cell, or 10.8 a nm²", "note": "On the lowest proposed path DFT couldn't converge this step's saddle, so the barrier is only an estimate, which may be too high or too low. Its own record lists doubts.", "rev-vdW-DF2": 2.06, "r²SCAN+rVV10": 2.25, "optB88-vdW": 1.86, "RPBE": 1.66}]}]}